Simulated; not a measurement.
{"formula": "ZrMnRu2", "space_group": "P4/mmm", "property": "magnetic ground state among collinear orders", "method": {"name": "r²SCAN", "program": "dft", "known_error": "On metals of V to Ni other than oxides and halides in our tests, it told rightly whether a magnet has a net moment or is an antiferromagnet in 82 of 96, made strong magnets' net moments 14% too large on average, and gave moments to 13 of 22 that have no magnetic order. Its competing phases and elements may have used any of our builds. Put on one zero, their energies agreed within 0.13 meV per atom in nine of ten, but about one magnetic run in fifty ended in another state."}, "notes": ["The moments are spins alone, and a site's is that within a sphere whose radius is about 0.4 of its atom's shortest bond.", "The polarisation is averaged over about 0.1 eV.", "Moments that are too large can reverse the polarisation's sign, as they do in iron.", "In our tests r²SCAN made most magnetic metals' net moments too large, a few by over half. A weak moment can be several times too large, and even a large one may not be real."], "caution": "Some of these results are doubtful; see the notes after them.", "structure": {"cell": {"a": 4.392, "c": 3.204}, "sites": [["Zr", "1a", 0, 0, 0], ["Mn", "1c", 0.5, 0.5, 0], ["Ru", "2e", 0, 0.5, 0.5]], "relaxed_in": "r²SCAN", "starting_structure": "a calculated one from the Alexandria database"}, "values": {"magnetic_order": "ferromagnetic", "kind_of_order_is_decided_in_this_method": true, "net_moment_μB_per_formula_unit": 3.51, "magnetisation_T": 0.66, "site_moments_μB": {"Zr": -0.06, "Mn": 3.73, "Ru": -0.05}, "spin_polarisation_at_fermi_level_percent": 49, "list_of_orders": [{"order": "parallel spins", "energy_meV_per_magnetic_atom": 0}, {"order": "spins opposed in none of the Mn–Mn pairs at 3.21 Å and 1/4 at 4.39 Å", "energy_meV_per_magnetic_atom": 7.4}, {"order": "spins opposed in none of the Mn–Mn pairs at 3.21 Å and half at 4.39 Å", "energy_meV_per_magnetic_atom": 38}, {"order": "spins opposed in half of the Mn–Mn pairs at 3.21 Å and half at 4.39 Å", "energy_meV_per_magnetic_atom": 61}, {"order": "spins opposed in all of the Mn–Mn pairs at 3.21 Å and all at 4.39 Å", "energy_meV_per_magnetic_atom": 65}]}, "ground_state": {"method": "r²SCAN", "program": "dft", "energy_above_hull_meV_per_atom": 14}, "notes_on_the_results": {"notes": ["By their coarse meshes of k-points, the list's energies can be several meV off.", "This is the lowest state found from ten collinear starts. The list's distances and energies, per Mn, are from rougher runs with fewer k-points, on the structure relaxed from parallel spins. With the two compared states relaxed and with the full k-points, the best other state lies 5.3 meV per Mn higher. The best other state turns over less often than the simplest orders do, as with two layers up and two down, or unevenly, as with one spin in four. Against parallel spins, the lowest of the simplest lies at +35 meV per Mn with the full k-points. The list leaves out further states, from +83 up."]}}